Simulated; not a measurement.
{"formula": "Sc2Co12P7", "space_group": "P-6", "property": "magnetocrystalline anisotropy and orbital moments", "method": {"name": "r²SCAN with spin–orbit coupling, in the projected form, by second variation, summed by tetrahedra, without the spins' canting", "program": "dft", "known_error": "On 20 ferromagnetic metals in our tests, given their measured structures and orders, it had the measured easy direction for 16 and the anisotropy constant within a factor of two for 10, but another order can reverse its sign. r²SCAN has no unique form for spins that can tilt. On 60 random magnets with small cells, in the DFT code but with smearing, older PAW data and coarser k-meshes, the spin–orbit part in its multicollinear form, which we trust less, differed from the projected form's by a median of 21%, and had the other sign for 6."}, "notes": ["The anisotropy field is 2K/M, the magnetic hardness is √(K/μ₀M²), and the bound on the energy product is for a coercivity as large as that field.", "The anisotropy is for 0 K, and includes the dipolar energy. We haven't tested the orbital moments against measurements.", "An element's sites are numbered as they come in the structure.", "The remaining notes are on the crystal's structure and ground state.", "r²SCAN puts the magnetic metals Cr, Fe and Co too low in energy beside many of their compounds, so one that has been made can seem unstable, most of all where that element is among its competing phases.", "r²SCAN can give a metal moments that are too large, or that the real one lacks, and can choose the wrong order."], "structure": {"cell": {"a": 8.843, "c": 3.51}, "sites": [["Sc", "1a", 0, 0, 0], ["Sc", "1d", "1/3", "2/3", 0.5], ["Co", "3j", 0.1012, 0.3949, 0], ["Co", "3j", 0.3923, 0.2153, 0], ["Co", "3k", 0.0504, 0.77, 0.5], ["Co", "3k", 0.5351, 0.102, 0.5], ["P", "1e", "2/3", "1/3", 0], ["P", "3j", 0.0802, 0.6291, 0], ["P", "3k", 0.2578, 0.0421, 0.5]], "relaxed_in": "r²SCAN", "starting_structure": "a calculated one from the Materials Project"}, "values": {"anisotropy_constant_MJ_per_m3": 0.23, "anisotropy_energy_meV_per_magnetic_atom": 0.12, "easy_axis": "c", "direction_is_clear_of_the_k_point_error": true, "anisotropy_field_T": 2.0, "magnetic_hardness_parameter": 1.8, "bound_on_the_energy_product_kJ_per_m3": 18, "spin_magnetisation_T": 0.3, "orbital_moments_μB": {"spins along c": {"Co1": 0.005, "Co3": 0.001, "Co4": 0.044}, "spins along a": {"Co1": 0.011, "Co3": 0.003, "Co4": 0.041}}}, "ground_state": {"method": "r²SCAN", "program": "dft", "energy_above_hull_meV_per_atom": 1, "magnetic_order": "ferromagnetic"}, "notes_on_the_results": {"notes": ["Spin–orbit coupling is added to the collinear state by second variation. In r²SCAN the spin moments within atomic spheres are Co1 0.49, Co2 0.35, Co3 0.27, Co4 1.20, P1 −0.04 μB. The magnetic atoms are taken to be those of Co4.", "The easy axis is c. Spins at right angles to it, along a, cost 0.116 meV per magnetic atom more, so K = 0.234 MJ/m³, to within about 0.033 from the k-points and how they are summed.", "In meV per magnetic atom, the energy along a less that along c is made of +0.098 from spin–orbit coupling in second variation with smearing, +0.015 from removing the smearing and +0.003 from the dipolar fields between the atoms (without a sample's shape). Half the change in each element's spin–orbit energy is Sc −0.001, Co +0.105, P −0.001. That splits what two elements cause together equally between them, and would add up to the first part if second order were exact.", "Orbital moments are means over a site's atoms, projected on orthogonalised (Löwdin) atomic orbitals, in second variation, and positive where parallel to the atom's spin.", "The dipolar part is summed over the spin density of the run without spin–orbit coupling. It leaves out each atom's field on itself, taking an atom to be all the points that lie nearest to it.", "In its projected form, r²SCAN sees the spin density only along the direction that is being tested, so a tilt of the spins away from that direction has no exchange field. Symmetry lets the spins cant when they lie along some of these directions. The projected form leaves out the energy of that canting, which can exceed the whole anisotropy, and reverse its sign.", "The finest k-mesh has 2,200 points. The directions' energies are summed on it by tetrahedra, which have no smearing but converge more slowly with the k-mesh. The density, the spin and orbital moments and the elements' shares have a Gaussian smearing of 0.1 eV. The PAW data and the cutoff, of 561 eV, are the defaults of the DFT code."]}, "run_times": {"this_property": ["r²SCAN single point (21 atoms, 275 k-points, spin-polarised): 91 s on 8 vCPUs (Intel Xeon).", "NumPy and SciPy, dipolar sum over the spin density: 17 s on 8 vCPUs (Intel Xeon).", "r²SCAN single point with force-theorem magnetic anisotropy, continued from the converged state (21 atoms, 275 k-points, 2,200-point k-mesh for the non-self-consistent bands, spin-polarised): 16 min on 8 vCPUs (Intel Xeon).", "Together these used 2.4 vCPU-hours."]}}